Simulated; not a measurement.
{"formula": "BaSn2O3", "space_group": "Pnn2", "property": "band gap", "method": {"name": "HSE06, without phonons or spin–orbit coupling, but for the values that name the coupling", "program": "dft", "known_error": "In our tests on 31 oxides and halides of Zn, Cd, Ga, In, Ge, Sn or Sb, HSE06's gap was nearly always narrower than the measured one, by 0.55 eV on average."}, "notes": ["HSE06's band edges were sought on its k-mesh, at points where the ground state's bands lie at or near their edges, and where its own levels pointed to a narrower gap. So a place that symmetry doesn't fix is usually taken from those bands, and is only rough.", "The change that spin–orbit coupling makes to the gap is from HSE06 made self-consistent with it.", "Coordinates of k are in the reciprocal axes of the conventional cell."], "caution": "The crystal's structure or ground state is in some doubt; see the notes after the results.", "values": {"band_gap_eV": 1.24, "gap_type": "indirect", "valence_top_at": "Γ", "conduction_bottom_at": "zone-boundary point k = (0.5, 0.5, 0.5)", "least_direct_gap_eV": 2.03, "least_direct_gap_at": "near k = (0.5, 0.5, 0.21)", "band_gap_with_spin_orbit_eV": 1.24, "least_direct_gap_with_spin_orbit_eV": 2.02}, "structure": {"cell": {"a": 5.822, "b": 10.691, "c": 8.25}, "sites": [["Ba", "2a", 0, 0, 0], ["Ba", "2a", 0, 0, 0.4931], ["Sn", "4c", 0.0041, 0.3203, 0.7409], ["Sn", "4c", 0.0288, 0.3261, 0.2202], ["O", "4c", 0.087, 0.3442, 0.977], ["O", "4c", 0.1229, 0.8618, 0.7579], ["O", "4c", 0.1496, 0.1411, 0.2463]], "relaxed_in": "r²SCAN", "starting_structure": "a calculated one from the Open Quantum Materials Database"}, "ground_state": {"method": "r²SCAN", "program": "dft", "energy_above_hull_meV_per_atom": 98, "band_gap_eV": 0.9, "band_gap_with_spin_orbit_eV": 0.9, "magnetic_order": "none"}, "notes_on_the_results": {"notes": ["The remaining notes are on the crystal's structure and ground state.", "Another structure of this formula, one from OQMD in space group C2/c, lies 15 meV per atom below the crystal."]}, "run_times": {"this_property": ["HSE06 single point with band energies (24 atoms, 32 k-points, bands at 1 k-point): 40 s on 32 vCPUs (AMD EPYC).", "HSE06 single point with band energies (24 atoms, 12 k-points, bands at 2 k-points): 30 s on 16 vCPUs (AMD EPYC).", "HSE06+SOC single point with band energies (24 atoms, 12 k-points, bands at 2 k-points): 1.9 min on 32 vCPUs (AMD EPYC).", "Together these used 89 vCPU-minutes."]}}